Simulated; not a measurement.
{"formula": "ScMn2", "space_group": "Cmcm", "property": "relaxed structure and ground state", "method": {"name": "MS2", "program": "VASP 6.6.1", "in_general": "The crystal is relaxed with density functional theory in VASP, a plane-wave PAW code, using MS2, a meta-GGA functional, with spin. DFT starts from a learned potential's guess (PET-MAD or PET-OMat) where that lies near the starting structure, and from the starting structure too where the guess goes far. A few collinear magnetic orders are tried wherever a moment survives, and the relaxation keeps the starting symmetry unless such an order lowers it. All this is at 0 K, for perfectly ordered crystals, without zero-point energy, spin–orbit coupling, a Hubbard U or long-range dispersion forces. VASP gives the energies, forces and stresses, and our own optimiser moves the atoms and the cell, with the stress corrected for the finite cutoff. In our tests, runs on one structure settled in states up to 0.17 eV per atom apart, and volumes were up to 8% too small.", "caveats": ["In our tests on magnetic metals, MS2's runs in VASP on one structure settled in states up to 0.17 eV per atom apart."]}, "caution": "Some of these results are doubtful; see the notes after them.", "values": {"volume_Å3_per_atom": 15.29, "density_g_per_cm3": 5.6, "formation_energy_eV_per_atom": -0.094, "band_gap_eV": 0.0, "magnetic_order": "ferrimagnetic", "net_spin_moment_μB_per_formula_unit": 0.19, "largest_atomic_spin_moment_μB": 2.64}, "structure": {"cell": {"a": 5.177, "b": 8.629, "c": 8.215}, "sites": [["Sc", "8f", 0, 0.3304, 0.0633], ["Mn", "4a", 0, 0, 0], ["Mn", "4c", 0, 0.8113, 0.25], ["Mn", "8g", 0.2489, 0.0705, 0.25]], "relaxed_in": "MS2", "starting_structure": "a calculated one from the Materials Project", "before_relaxation": {"space_group": "P6_3/mmc", "cell": {"a": 5.342, "c": 8.235}, "sites": [["Sc", "4f", "1/3", "2/3", 0.0659], ["Mn", "2a", 0, 0, 0], ["Mn", "6h", 0.829, 0.658, 0.25]]}}, "notes_on_the_results": {"notes": ["Relaxed ScMn₂: space group Cmcm, 12 atoms in the primitive cell, 15.29 Å³ per atom, 5.60 g/cm³", "The crystal began in space group P6_3/mmc with 12 atoms in the primitive cell, and lost some of that symmetry.", "Neighbours: Sc has 12 Mn at 2.85 to 3.02 Å and 4 Sc (1 at 3.07, 1 at 3.11 and 2 at 3.12 Å). Mn1 has 6 Mn (4 at 2.50 and 2 at 2.62 Å) and 6 Sc (2 at 2.90 and 4 at 3.02 Å) [icosahedron]. Mn2 has 6 Mn (2 at 2.45, 2 at 2.58 and 2 at 2.62 Å) and 6 Sc (2 at 2.85 and 4 at 3.01 Å) [icosahedron]. Mn3 has 6 Mn at 2.45 to 2.60 Å and 6 Sc (2 at 2.89 and 4 at 3.01 Å) [icosahedron].", "DFT ends in this structure from the starting structure.", "Formation energy: −0.094 eV per atom, from hcp Sc (space group P6_3/mmc, ferromagnetic in MS2, unlike the real metal) and antiferromagnetic distorted δ-Mn (space group I4/mmm, not its usual form).", "Magnetism: ferrimagnetic, with a net moment of 0.19 μB per formula unit (μ₀M = 0.049 T). Spins are opposed in all of the Mn2–Mn3 pairs at 2.45 Å and in all of the Mn1–Mn3 pairs at 2.50 Å. The moments within atomic spheres, whose radii are about 0.4 of each atom's shortest bond and so grow with it, are Mn1 −2.42, Mn3 2.64, Mn2 −2.52 μB.", "This is the lowest state found from 32 collinear starts (five more did not converge). On one structure from earlier in the search, far from the final one, rougher runs with fewer k-points give the states these energies in meV per Mn, by the share of Mn–Mn pairs that are opposed: this order (2/3 at 2.50 Å and 2/3 at 2.54 Å), −223; 2/3 at 2.50 Å and all at 2.54 Å, −211; 2/3 at 2.50 Å and half at 2.54 Å, −166; none at 2.50 Å and all at 2.54 Å, −144; parallel (1.3 μB on Mn), 0. With each relaxed and with the full k-points, this state lies 78 meV per Mn below the state that parallel spins led to. Some spins of a parallel start turned over by themselves, so there is no relaxed parallel state to compare with. The list leaves out further states, from −129 up.", "By our own fit to the orders' energies, the couplings compete. So a non-collinear order, which this search leaves out, is likely to be lower.", "Band gap (MS2): none, so it is a metal. The density of states at the Fermi level, averaged over about 0.1 eV, is 0.68 per eV per atom. Its spin polarisation is 3%, in favour of the minority spin."]}, "run_times": {"this_calculation": ["VASP, MS2 single point, 22 runs (12 atoms, light settings): from 15 min (144 k-points) to 5.6 h (196 k-points, spin-polarised) on 4 vCPUs, summing to 26 h.", "VASP, MS2 single point, 58 runs (spin-polarised): from 11 min (12 atoms, 144 k-points, light settings) to 5.6 h (24 atoms, 72 k-points, light settings) on 16 vCPUs, summing to 76 h.", "The learned potential PET-OMat, finite-difference Hessian to precondition DFT's relaxation, 22 runs: from 9 s to 16 s (both of those: 12 atoms) on 4 vCPUs, summing to 4.7 min.", "VASP, MS2 relaxation, with its SCF unconverged, 3 runs (12 atoms, 144 k-points, spin-polarised): 2.0 to 2.2 h each on 16 vCPUs (AMD EPYC), summing to 6.2 h.", "VASP, MS2 relaxation, with its SCF unconverged (12 atoms, 144 k-points, spin-polarised): 4.3 h on 32 vCPUs (Intel Xeon).", "VASP, check of an input that wasn't run, unfinished, 10 runs: 1 to 3 s each on 16 vCPUs (AMD EPYC), summing to 24 s.", "VASP, check of an input that wasn't run, unfinished: 2 s on 4 vCPUs (AMD EPYC).", "VASP, check of an input that wasn't run, unfinished: 1 s on 32 vCPUs (AMD EPYC).", "VASP, MS2 relaxation, 9 runs (12 atoms, spin-polarised): from 30 min (144 k-points, 3 steps) to 3.4 h (144 k-points, 7 steps) on 16 vCPUs (AMD EPYC), summing to 17 h.", "VASP, MS2 relaxation, 12 runs (spin-polarised): from 37 min (12 atoms, 256 k-points, 4 steps) to 7.0 h (12 atoms, 144 k-points, 9 steps) on 32 vCPUs, summing to 32 h.", "VASP, MS2 single point, unfinished, 4 runs (24 atoms, spin-polarised, light settings): from 6.0 h (96 k-points) to 6.0 h (72 k-points) on 16 vCPUs (AMD EPYC), summing to 24 h.", "VASP, MS2 single point, with its SCF unconverged, 13 runs (12 atoms, spin-polarised): from 2.6 h to 4.3 h (both of those: 144 k-points, light settings) on 16 vCPUs, summing to 44 h.", "VASP, MS2 single point, with its SCF unconverged, 2 runs (12 atoms, 144 k-points, spin-polarised, light settings): 5.6 h each on 4 vCPUs (AMD EPYC).", "VASP, MS2 single point with band energies (12 atoms, 256 k-points, bands at 178 k-points, spin-polarised): 44 min on 32 vCPUs (AMD EPYC).", "Together these used 4026 vCPU-hours."]}}